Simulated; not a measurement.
{"material": "NiAl(110) on NiSi(210) (MnP structure)", "family": "metal films on silicides and a germanide", "design": {"metal": "NiAl(110)", "substrate": "NiSi(210)"}, "interface": "NiAl(110) on NiSi(210) (MnP structure)", "metal_structure": "caesium chloride", "model": "A clean film on a clean face, at 0 K. It is strained to a common cell with at least six of its atoms to a layer, and never to a smaller one or a multiple of that, even where the two lattices match, so it usually meets the face at many different sites. The work of adhesion is the work to part them, or twice the metal's surface energy if that is less. The contact angle follows from it by the Young–Dupré equation.", "method": "r²SCAN+rVV10 with PAW at 450 eV, in the DFT code. The learned potential PET-MAD searched for the face's reconstruction and the film's placing, and DFT relaxed the lowest that it found, with the ceramic's lower half held and the film's outer layers rigid. There is no dipole correction. Each material's crystal and surface energy, and an insulator's band edges, were calculated once beforehand, and aren't among this design's timed runs.", "check_against_measurements": {"summary": "No measurement of wetting was found for these crystals, so the values are unchecked. On insulating oxides and halides, the same method's changes were 0.73 J/m² off, against 0.84 for predicting none.", "properties": {}}, "warnings": ["The film is perfectly ordered, and none of its elements is let gather at a face. Its contact angle is only formal."], "work_of_adhesion_J_per_m2": 3.09, "work_to_part_J_per_m2": 3.09, "work_to_part_before_sides_relax_J_per_m2": 3.78, "work_to_part_by_PET_MAD_J_per_m2": 2.49, "given_back_as_sides_relax_J_per_m2": {"film": 0.56, "ceramic": 0.13}, "contact_angle_degrees": 57, "metal_surface_energy_J_per_m2": 2.0, "ceramic_surface_energy_mean_of_both_faces_J_per_m2": 2.23, "first_layer_above_highest_ceramic_atom_angstrom": 1.62, "first_layer_to_nearest_ceramic_atom": {"Al–Si": {"least_angstrom": 2.52, "mean_angstrom": 2.81, "film_atoms": 4, "film_atoms_near_the_least": 2, "near_means_within_angstrom": 0.35}, "Al–Ni": {"least_angstrom": 2.35, "mean_angstrom": 2.46, "film_atoms": 4, "film_atoms_near_the_least": 4, "near_means_within_angstrom": 0.35}, "Ni–Si": {"least_angstrom": 2.18, "mean_angstrom": 2.3, "film_atoms": 4, "film_atoms_near_the_least": 4, "near_means_within_angstrom": 0.35}, "Ni–Ni": {"least_angstrom": 2.51, "mean_angstrom": 2.72, "film_atoms": 4, "film_atoms_near_the_least": 3, "near_means_within_angstrom": 0.35}}, "in_the_top_angstrom_of_a_cell_of_the_bare_face": "2 Si and 2 Ni", "area_angstrom2": 46.6, "film_principal_strains": [0.0398, -0.029], "angle_as_laid_between_film_shortest_in_plane_bond_and_face_shortest_repeat_degrees": 56.6, "k_mesh": [5, 3, 1], "crystals": ["NiSi is indexed in Pnma, with a = 5.106 Å, b = 3.337 Å, c = 5.549 Å, as DFT relaxed it. It started from the Crystallography Open Database's entry 2300558, which PET-MAD relaxed first.", "NiAl is indexed in Pm-3m, with a = 2.857 Å, as DFT relaxed it. It started from the Crystallography Open Database's entry 9008802, which PET-MAD relaxed first."], "structure_relaxed_by_PET_MAD": {"cell_angstrom": [[0.0, 5.549, 0.0], [-8.403, 0.0, 0.0], [0.0, 0.0, 28.319]], "elements": ["Si", "Si", "Ni", "Ni", "Ni", "Ni", "Si", "Si", "Si", "Si", "Ni", "Ni", "Ni", "Ni", "Si", "Si", "Si", "Si", "Ni", "Ni", "Ni", "Ni", "Si", "Si", "Si", "Si", "Ni", "Ni", "Ni", "Ni", "Si", "Si", "Si", "Si", "Ni", "Ni", "Ni", "Ni", "Si", "Si", "Al", "Al", "Al", "Al", "Ni", "Ni", "Ni", "Ni", "Al", "Al", "Al", "Al", "Ni", "Ni", "Ni", "Ni", "Al", "Al", "Al", "Al", "Ni", "Ni", "Ni", "Ni", "Al", "Al", "Al", "Al", "Ni", "Ni", "Ni", "Ni"], "positions_angstrom": [[-2.655, 2.029, 5.5], [-6.857, 0.744, 5.5], [-4.656, 1.026, 5.808], [-0.455, 1.747, 5.809], [-5.926, 4.63, 6.818], [-1.725, 3.692, 6.818], [-7.805, 3.372, 6.86], [-3.604, 4.95, 6.86], [-5.48, 2.402, 7.312], [-1.278, 0.37, 7.312], [-7.364, 1.062, 7.772], [-3.162, 1.711, 7.771], [-0.192, 4.503, 8.78], [-4.393, 3.82, 8.78], [-2.095, 3.237, 9.03], [-6.296, 5.085, 9.03], [-8.058, 2.309, 9.457], [-3.857, 0.465, 9.457], [-1.559, 1.045, 9.715], [-5.76, 1.729, 9.715], [-2.831, 4.496, 10.834], [-7.026, 3.826, 10.817], [-4.701, 3.186, 11.042], [-0.51, 5.119, 11.049], [-2.274, 2.29, 11.526], [-6.471, 0.475, 11.503], [-4.175, 1.032, 11.759], [0.029, 1.745, 11.736], [-5.397, 4.472, 12.751], [-1.21, 3.838, 12.779], [-7.321, 3.223, 13.124], [-3.119, 5.115, 13.157], [-4.982, 2.201, 13.628], [-0.777, 0.575, 13.578], [-6.898, 1.046, 13.762], [-2.684, 1.739, 13.84], [-8.1, 4.568, 14.748], [-3.908, 3.776, 14.775], [-1.539, 3.27, 14.983], [-5.78, 5.054, 14.911], [-3.202, 5.595, 16.488], [-7.417, 5.772, 16.726], [-3.266, 8.341, 16.818], [-7.378, 8.503, 16.532], [-5.33, 7.13, 15.982], [-1.18, 7.056, 16.643], [-5.247, 4.276, 16.891], [-1.066, 4.303, 16.88], [-5.295, 5.708, 18.748], [-1.084, 5.692, 18.787], [-5.297, 8.405, 18.765], [-1.095, 8.427, 18.77], [-3.174, 7.015, 18.791], [-7.406, 7.089, 18.754], [-3.196, 4.294, 18.733], [-7.362, 4.283, 18.718], [-3.198, 5.668, 20.798], [-7.4, 5.668, 20.798], [-3.198, 8.442, 20.798], [-7.4, 8.442, 20.798], [-5.299, 7.055, 20.798], [-1.098, 7.055, 20.798], [-5.299, 4.281, 20.798], [-1.098, 4.281, 20.798], [-5.299, 5.668, 22.819], [-1.098, 5.668, 22.819], [-5.299, 8.442, 22.819], [-1.098, 8.442, 22.819], [-3.198, 7.055, 22.819], [-7.4, 7.055, 22.819], [-3.198, 4.281, 22.819], [-7.4, 4.281, 22.819]]}, "structure_relaxed_by_DFT": {"cell_angstrom": [[0.0, 5.549, 0.0], [-8.403, 0.0, 0.0], [0.0, 0.0, 28.319]], "elements": ["Si", "Si", "Ni", "Ni", "Ni", "Ni", "Si", "Si", "Si", "Si", "Ni", "Ni", "Ni", "Ni", "Si", "Si", "Si", "Si", "Ni", "Ni", "Ni", "Ni", "Si", "Si", "Si", "Si", "Ni", "Ni", "Ni", "Ni", "Si", "Si", "Si", "Si", "Ni", "Ni", "Ni", "Ni", "Si", "Si", "Al", "Al", "Al", "Al", "Ni", "Ni", "Ni", "Ni", "Al", "Al", "Al", "Al", "Ni", "Ni", "Ni", "Ni", "Al", "Al", "Al", "Al", "Ni", "Ni", "Ni", "Ni", "Al", "Al", "Al", "Al", "Ni", "Ni", "Ni", "Ni"], "positions_angstrom": [[-2.655, 2.029, 5.5], [-6.857, 0.744, 5.5], [-4.656, 1.026, 5.808], [-0.455, 1.747, 5.809], [-5.926, 4.63, 6.818], [-1.725, 3.692, 6.818], [-7.805, 3.372, 6.86], [-3.604, 4.95, 6.86], [-5.48, 2.402, 7.312], [-1.278, 0.37, 7.312], [-7.364, 1.062, 7.772], [-3.162, 1.711, 7.771], [-0.192, 4.503, 8.78], [-4.393, 3.82, 8.78], [-2.095, 3.237, 9.03], [-6.296, 5.085, 9.03], [-8.058, 2.309, 9.457], [-3.857, 0.465, 9.457], [-1.559, 1.045, 9.715], [-5.76, 1.729, 9.715], [-2.826, 4.504, 10.833], [-7.025, 3.824, 10.824], [-4.697, 3.184, 11.025], [-0.504, 5.13, 11.033], [-2.283, 2.291, 11.524], [-6.484, 0.49, 11.511], [-4.181, 1.029, 11.749], [0.017, 1.75, 11.747], [-5.399, 4.474, 12.727], [-1.213, 3.85, 12.756], [-7.317, 3.227, 13.115], [-3.117, 5.119, 13.134], [-4.992, 2.209, 13.607], [-0.793, 0.575, 13.603], [-6.916, 1.071, 13.785], [-2.696, 1.727, 13.841], [-8.095, 4.566, 14.716], [-3.907, 3.778, 14.734], [-1.557, 3.294, 14.945], [-5.793, 5.037, 14.873], [-3.154, 5.583, 16.435], [-7.395, 5.758, 16.682], [-3.246, 8.34, 16.764], [-7.336, 8.498, 16.476], [-5.305, 7.103, 15.971], [-1.153, 7.04, 16.507], [-5.21, 4.281, 16.828], [-1.02, 4.288, 16.83], [-5.287, 5.71, 18.659], [-1.076, 5.692, 18.694], [-5.292, 8.401, 18.673], [-1.09, 8.418, 18.684], [-3.156, 6.999, 18.698], [-7.409, 7.101, 18.664], [-3.184, 4.288, 18.662], [-7.352, 4.282, 18.644], [-3.214, 5.668, 20.706], [-7.415, 5.668, 20.706], [-3.214, 8.443, 20.706], [-7.415, 8.443, 20.706], [-5.314, 7.056, 20.706], [-1.113, 7.056, 20.706], [-5.314, 4.281, 20.706], [-1.113, 4.281, 20.706], [-5.314, 5.668, 22.726], [-1.113, 5.668, 22.726], [-5.314, 8.443, 22.726], [-1.113, 8.443, 22.726], [-3.214, 7.056, 22.726], [-7.415, 7.056, 22.726], [-3.214, 4.281, 22.726], [-7.415, 4.281, 22.726]]}, "run_times": ["search of a film's placings with PET-MAD (72 atoms): 61 s on 16 vCPUs (AMD EPYC).", "r²SCAN+rVV10 relaxation of a slab, 5 runs (32 to 72 atoms): 49 to 236 s each on 16 vCPUs (AMD EPYC, Intel Xeon)."]}